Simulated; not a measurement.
{"formula": "MnRh5Zn4", "space_group": "P4/mmm", "property": "relaxed structure and formation energy", "method": {"name": "r²SCAN", "program": "dft", "known_error": "On magnetic metals in our tests, it missed measured formation enthalpies by 0.08 eV per atom and volumes by 2% on average. Its competing phases and elements may have used any of our builds. Put on one zero, their energies agreed within 0.13 meV per atom in nine of ten, but about one magnetic run in fifty ended in another state."}, "notes": ["A learned potential took the relaxation's first steps, and DFT finished it. No distortion of lower symmetry was looked for, except any that an order of spins or orbitals brings, so the crystal may be unstable against one.", "The hull is built from a list of measured and predicted phases of these elements, in the same method. Most of those were relaxed by a learned potential and then loosely by DFT, which in a few left the potential's cell as it was.", "In our tests the cohesive energies of 22 transition metals missed by 0.4 eV per atom on average, and a compound carries its elements' errors in proportion.", "The states at the Fermi level are averaged over about 0.1 eV.", "A label such as Rh1 counts that element's sites, in the structure's order.", "The formation energy is relative to antiferromagnetic δ-Mn (lower in r²SCAN than its usual form), fcc Rh and hcp Zn.", "Our list of phases has no other structure of this formula, so none was compared.", "r²SCAN can give a metal moments that are too large, or that the real one lacks, and can choose the wrong order."], "values": {"formation_energy_eV_per_atom": -0.443, "energy_above_hull_meV_per_atom": 6, "cohesive_energy_eV_per_atom": 4.07, "band_gap_eV": 0.0, "states_at_fermi_level_per_eV_per_atom": 0.54, "unenhanced_sommerfeld_coefficient_mJ_per_K2_per_mol_of_atoms": 1.28, "density_g_per_cm3": 10.3, "volume_Å3_per_atom": 13.39, "magnetic_order": "antiferromagnetic", "kind_of_order_is_decided_in_this_method": true, "net_moment_μB_per_formula_unit": 0.0, "dimensions_of_bonding": 3, "is_polar": false, "nearest_neighbours_Å": {"Rh–Zn": 2.58, "Mn–Rh": 2.6}, "neighbours": {"Mn": "8 Rh at 2.60 Å, 4 Mn at 2.99 Å and 2 Zn at 3.03 Å", "Rh1": "8 Zn at 2.58 Å and 6 Rh (2 at 2.98 and 4 at 2.99 Å)", "Rh2": "4 Zn at 2.60 Å, 4 Mn at 2.60 Å and 6 Rh (1 at 2.98, 4 at 2.99 and 1 at 3.04 Å)", "Rh3": "8 Zn (4 at 2.58 and 4 at 2.59 Å) and 6 Rh (2 at 2.98 and 4 at 2.99 Å)", "Zn1": "8 Rh (4 at 2.58 and 4 at 2.60 Å), 5 Zn (1 at 2.97 and 4 at 2.99 Å) and 1 Mn at 3.03 Å", "Zn2": "8 Rh (4 at 2.58 and 4 at 2.59 Å) and 6 Zn (2 at 2.97 and 4 at 2.99 Å)"}, "lowest_mixture_of_other_formulas": [{"formula": "MnRh6Zn5", "space_group": "Cmmm", "share_of_atoms": 0.9, "formation_energy_eV_per_atom": -0.447, "structure_is_from": "Alexandria"}, {"formula": "MnRh2Zn", "space_group": "Fm-3m", "share_of_atoms": 0.1, "formation_energy_eV_per_atom": -0.461, "structure_is_from": "the Materials Project"}], "energy_above_that_mixture_meV_per_atom": 6}, "structure": {"cell": {"a": 2.992, "c": 14.961}, "sites": [["Mn", "1a", 0, 0, 0], ["Rh", "1d", 0.5, 0.5, 0.5], ["Rh", "2h", 0.5, 0.5, 0.1015], ["Rh", "2h", 0.5, 0.5, 0.3008], ["Zn", "2g", 0, 0, 0.2025], ["Zn", "2g", 0, 0, 0.4008]], "relaxed_in": "r²SCAN", "before_relaxation": {"source": "a calculated one from the Alexandria database", "space_group": "P4/mmm", "cell": {"a": 3.032, "c": 15.016}, "sites": [["Mn", "1a", 0, 0, 0], ["Rh", "1d", 0.5, 0.5, 0.5], ["Rh", "2h", 0.5, 0.5, 0.0976], ["Rh", "2h", 0.5, 0.5, 0.2993], ["Zn", "2g", 0, 0, 0.2011], ["Zn", "2g", 0, 0, 0.4001]]}}, "run_times": {"relaxation_and_ground_state": ["The learned potential PET-OMat, first guess at the structure, which DFT may not use (10 atoms): 8 s on 4 vCPUs (AMD EPYC).", "r²SCAN single point, 6 runs (10 atoms, spin-polarised): from 12 s (64 k-points) to 37 s (676 k-points) on 4 vCPUs (AMD EPYC), summing to 2.3 min.", "r²SCAN single point, 9 runs (spin-polarised): from 13 s (20 atoms, 162 k-points, light settings) to 62 s (40 atoms, 128 k-points, light settings) on 16 vCPUs (AMD EPYC), summing to 4.6 min.", "r²SCAN relaxation, 3 runs (spin-polarised): from 15 s (10 atoms, 288 k-points, 5 steps) to 52 s (40 atoms, 72 k-points, 4 steps) on 16 vCPUs (AMD EPYC), summing to 93 s.", "r²SCAN single point with band energies (40 atoms, 180 k-points, bands at 114 k-points, spin-polarised): 2.5 min on 16 vCPUs (AMD EPYC).", "Together these used 2.5 vCPU-hours."]}}